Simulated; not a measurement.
{"formula": "TaFeCoPt", "space_group": "Pmmm", "property": "Bader charges", "method": {"name": "r²SCAN, with Bader's analysis of the density", "program": "our DFT code", "known_error": "In our tests on over 100 crystals, our DFT code's and VASP's mean charges of an element differed by 0.01 e in the median, and by about 0.3 e at most, in perchlorates, where our DFT code's match a calculation with all the electrons."}, "notes": ["A Bader charge is not an oxidation state: in a salt it's usually smaller, and in an alloy it also counts how the atoms share the space.", "Our own script averages the atoms' charges, and gives any maximum of the density on a bond between two like atoms of a non-metal or metalloid to those atoms.", "Electrons between the atoms, as in an electride, count as an atom's unless the density has a maximum there.", "The values leave out spin–orbit coupling.", "The remaining notes are on the crystal's structure and ground state.", "r²SCAN puts the magnetic metals Cr, Fe and Co too low in energy beside many of their compounds, so one that has been made can seem unstable, most of all where that element is among its competing phases.", "r²SCAN can give a metal moments that are too large, or that the real one lacks, and can choose the wrong order."], "structure": {"cell": {"a": 3.671, "b": 3.793, "c": 3.862}, "sites": [["Ta", "1a", 0, 0, 0], ["Fe", "1d", 0.5, 0, 0.5], ["Co", "1f", 0.5, 0.5, 0], ["Pt", "1g", 0, 0.5, 0.5]], "relaxed_in": "r²SCAN", "starting_structure": "a calculated one from the Alexandria database"}, "values": {"mean_charges_e": {"Ta": 1.39, "Fe": 0.17, "Co": -0.23, "Pt": -1.33}, "mean_basin_volumes_Å3": {"Ta": 12.6, "Fe": 11.0, "Co": 11.7, "Pt": 18.5}}, "ground_state": {"method": "r²SCAN", "program": "our DFT code", "energy_above_hull_meV_per_atom": 150, "magnetic_order": "ferromagnetic"}, "run_times": {"this_property": ["Our DFT code, r²SCAN single point with Bader charges (4 atoms, 3,744 k-points, spin-polarised): 50 s on 16 vCPUs (AMD EPYC)."]}}